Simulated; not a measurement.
{"formula": "FePSe", "space_group": "Pmn2_1", "property": "orbital make-up of the electronic states", "method": {"name": "r²SCAN, with Löwdin's projections of the states", "program": "our DFT code", "known_error": "In our tests on 61 crystals, our DFT code and VASP agreed within 0.05 eV on a centre and 1 point on a share nine times in ten, but another choice of orbitals often changes a share by 10 to 60% of itself, and typically moves a centre by 0.1 eV, or by 0.3 for an early metal's d and 0.7 for a metal's p."}, "notes": ["Our DFT code projects the states on free atoms' orbitals, made orthogonal by Löwdin's method, and our own script averages over energy, so counts and shares are approximate.", "A shell's centre is the mean energy of the middle 80% of its filled states, over all its element's atoms, and its marks are the means around their 10% and 90% points. Its count includes its share of the bonds, so a formally empty shell has one too.", "Energies are from the Fermi level, and states are counted down to −12 eV, or −17 for P 3p and Se 4p. A shell may have gaps between its marks, so its centre is a mean and needn't be a level. Weight in a distant band can pull a mark far out, and the centre too.", "Densities of states are of both spins, and are converged to about 5%, except beside narrow peaks and in dips. Those at the Fermi level are averaged over about 0.1 eV, so beside a steep edge they take in its tail.", "The rest of the states lies in shells that aren't named, such as most elements' outer s, or in no orbital, as between the atoms. Most metals' empty p shells aren't projected on, so their neighbours' counts and shares take in part of that weight.", "These states are calculated without spin–orbit coupling, which would split Se 4p.", "The remaining notes are on the crystal's structure and ground state.", "r²SCAN can give a metal moments that are too large, or that the real one lacks, and can choose the wrong order."], "values": {"filled_shells": {"Fe 3d": {"electrons_per_atom": 6.9, "centre_eV": -2.34, "lower_mark_eV": -4.8, "upper_mark_eV": -1.0}, "P 3p": {"electrons_per_atom": 3.4, "centre_eV": -4.13, "lower_mark_eV": -8.2, "upper_mark_eV": -1.8}, "Se 4p": {"electrons_per_atom": 4.3, "centre_eV": -4.75, "lower_mark_eV": -8.1, "upper_mark_eV": -1.9}}, "states_at_the_fermi_level_per_eV_per_atom": 0.1, "mean_states_per_eV_per_atom_in_ranges_from_the_fermi_level": {"−1.5 to 0 eV": 0.54, "−0.3 to 0 eV": 0.093, "0 to 0.3 eV": 0.21, "0 to 1.5 eV": 0.48}, "shares_at_the_fermi_level_percent": {"Fe 3d": 43, "Se 4p": 38, "P 3p": 14, "the rest": 4}, "states_at_the_fermi_level_per_eV_per_atom_of_its_element": {"Fe 3d": 0.13, "P 3p": 0.044, "Se 4p": 0.12}}, "structure": {"cell": {"a": 3.247, "b": 4.836, "c": 5.7}, "sites": [["Fe", "2a", 0, 0.2342, 0], ["P", "2a", 0, 0.0539, 0.3605], ["Se", "2a", 0, 0.4332, 0.6214]], "relaxed_in": "r²SCAN", "starting_structure": "a calculated one from the Open Quantum Materials Database"}, "ground_state": {"method": "r²SCAN", "program": "our DFT code", "energy_above_hull_meV_per_atom": 77, "magnetic_order": "antiferromagnetic"}, "notes_on_the_results": {"notes": ["Within 1.5 eV of the Fermi level the density of states, per eV and atom and averaged over about 0.1 eV, is highest (1.24) at −1.05 eV. Within 1.5 eV of the Fermi level it is lowest (0.083) at −0.10 eV.", "The remaining notes are on the crystal's structure and ground state.", "Another structure of this formula, one from OQMD in space group P2_1/c, lies 74 meV per atom below the crystal."]}, "run_times": {"this_property": ["Our DFT code, r²SCAN single point with density of states (6 atoms, 528 k-points, 3,360-point k-mesh for the density of states, spin-polarised): 41 s on 16 vCPUs (AMD EPYC)."]}}